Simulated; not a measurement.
{"formula": "BaSiSe3", "space_group": "C2/m", "property": "effective masses", "method": {"name": "r²SCAN+rVV10 without spin–orbit coupling or phonons, as the bare bands' conductivity masses, averaged over each edge's carriers at 300 K", "program": "The DFT code and BoltzTraP2 26.3.1", "known_error": "In our tests against HSE06 with spin–orbit coupling, r²SCAN's mean masses were 8% off for the electrons of 12 semiconductors and 13% off for the holes of nine, which were mostly too light."}, "notes": ["A carrier's mass is the harmonic mean over directions.", "The distance to the next band is the least at one k-point, among the states within 0.1 eV of the edge.", "Coordinates of k are in the reciprocal axes of the conventional cell.", "The remaining notes are on the crystal's structure and ground state.", "The gap in r²SCAN+rVV10 is typically 20 to 30% too narrow, by our tests."], "values": {"electron_mass_mₑ": 0.88, "electron_masses_by_direction_mₑ": {"along b": 0.68, "along a": 0.84, "normal to the ab plane": 1.4}, "electron_density_of_states_mass_mₑ": 2.3, "effective_density_of_conduction_states_at_300_K_per_cm3": 8.7e+19, "conduction_bottom_at": "zone-boundary point k = (0.5, 0.5, 0)", "distance_to_the_next_conduction_band_eV": 0.1, "hole_mass_mₑ": 1.2, "hole_masses_by_direction_mₑ": {"at 18° from [10−1]": 0.58, "at 21° from [101]": 2.3, "along b": 2.9}, "hole_density_of_states_mass_mₑ": 3.0, "effective_density_of_valence_states_at_300_K_per_cm3": 1.3e+20, "valence_top_at": "zone-boundary point k = (0, 0, 0.5)", "distance_to_the_next_valence_band_eV": 0.05}, "structure": {"cell": {"a": 11.265, "b": 9.423, "c": 5.338, "beta": 92.54}, "sites": [["Ba", "4i", 0.1806, 0, 0.7527], ["Si", "4g", 0, 0.336, 0], ["Se", "4i", 0.3928, 0, 0.2218], ["Se", "8j", 0.1241, 0.2076, 0.241]], "relaxed_in": "r²SCAN+rVV10", "starting_structure": "a calculated one from the Alexandria database"}, "ground_state": {"method": "r²SCAN+rVV10", "program": "dft", "energy_above_hull_meV_per_atom": 22, "magnetic_order": "none"}, "run_times": {"this_property": ["r²SCAN+rVV10 single point with band energies, 6 runs (10 atoms, 30 k-points): from 8 s (bands at 60 k-points) to 23 s (bands at 320 k-points) on 16 vCPUs (AMD EPYC), summing to 1.7 min.", "r²SCAN+rVV10 single point with band energies (10 atoms, 30 k-points, bands at 1 k-point): 7 s on 4 vCPUs (AMD EPYC).", "BoltzTraP2, band interpolation and Boltzmann transport (10 atoms, 6 bands, 738 irreducible k-points): 26 s on 4 vCPUs (Intel Xeon).", "Together these used 30 vCPU-minutes."]}}